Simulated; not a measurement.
{"material": "amorphous Al₅₆B₄₄ oxynitride with 31% N", "family": "silicate glasses and oxynitrides", "design": {"base": "Al", "second": "B", "second_percent": 44, "third": null, "third_percent": 0, "fourth": null, "fourth_percent": 0, "nitrogen": 31}, "nominal_atomic_percent": {"Al": 24.36, "B": 19.14, "N": 17.51, "O": 38.98}, "method": "One cell of this glass, which learned potentials quenched from the melt and DFT then relaxed. One cell's values scatter about the glass's. Springs kept the hot anions from pairing. So fast a quench leaves more disorder than a real glass has, and the composition may really crystallise or unmix. VASP then calculated the cells in r²SCAN+rVV10 at one k-point, without spin. A cell counts as relaxed if no force is over 0.15 eV/Å. A learned potential proposes how the ions follow a strain or a field, and directions in which it slides are pinned. That can leave one cell's modulus a fifth too high. The moduli are Voigt's averages, an upper bound. Neighbours are counted within 1.32 times the cation's usual distance to its three nearest anions, and their means are over the cations. The mean bond length averages each kind of bond's median. The formation energy is from the elements' crystals and molecules, whose runs had their own cutoff and k-meshes, with no correction. The electrons' responses are plain r²SCAN's. The spectrum is of independent electrons on a finer mesh, with the empty bands raised by HSE06's shift. Tauc's line is fitted where α is 30,000 to 200,000 per cm, and no gap is given where it ends well below the cells' lowest transitions. The index is at 633 nm, from ε∞ in a finite field, with that spectrum's dispersion.", "check_against_measurements": {"summary": "Against measurements on dense films and bulk glasses of oxides and oxynitrides, this method's mean error, and its root-mean-square error in a change, were: density 1% low and 5% (45 cases); Young's modulus 18% low and 21% (29 cases); index 1% high and 3% (34 cases); dielectric constant κ 3% low and 37% (76 cases); Tauc gap 13% low and 23% (31 cases, and 1 with no value). Over amorphous materials of all sorts, they were 1% high and 2% for 50 bond lengths, and 1% high and 13% for 53 coordination numbers. No formation energy or thermal conductivity was compared.", "properties": {"density": {"bar": "met", "least_change_taken_as_resolved": "12%"}, "Young's modulus": {"bar": "missed, with an error in a change of 21% (23% among films), against a bar of 11% and 64% for predicting no change", "least_change_taken_as_resolved": "26%"}, "refractive index": {"bar": "missed, with an error in a change of 4.1% among films, against a bar of 3.5% and 19% for predicting no change", "least_change_taken_as_resolved": "7%"}, "dielectric constant κ": {"bar": "missed, with an error in a change of 37% (45% among films), against a bar of 15% and 90% for predicting no change", "least_change_taken_as_resolved": "57%"}, "Tauc gap": {"bar": "missed, with an error in a change of 23%, against a bar of 9% and 39% for predicting no change", "least_change_taken_as_resolved": "26%"}, "mean bond length": {"bar": "missed, with an error in a change of 2.7% among films, against a bar of 2% and 22% for predicting no change", "least_change_taken_as_resolved": "4%"}, "mean coordination number": {"bar": "missed, with an error in a change of 13% (15% among films), against a bar of 10% and 69% for predicting no change", "least_change_taken_as_resolved": "17%"}}}, "caution": "Some of these results are doubtful; see the notes after them.", "atoms_in_the_cell": {"Al": 24, "B": 19, "N": 17, "O": 39}, "density_g_per_cm3": 2.702, "youngs_modulus_gpa": 133.895, "mean_coordination": 3.744, "mean_bond_length_angstrom": 1.679, "formation_energy_ev_per_atom": -2.32, "bulk_modulus_gpa": 87.949, "shear_modulus_gpa": 53.719, "failures": [], "structure_from_the_learned_potential": {"cubic_cell_side_angstrom": 10.181, "positions_angstrom": {"Al": [[2.208, 1.728, 0.835], [2.045, 2.943, 3.715], [6.063, 6.174, 0.414], [5.508, 9.562, 1.031], [9.799, 6.327, 9.532], [3.672, 5.584, 6.668], [10.042, 6.946, 5.994], [2.598, 9.294, 3.259], [0.049, 8.506, 3.67], [8.818, 9.685, 6.675], [5.057, 7.416, 8.071], [1.417, 8.687, 0.657], [7.252, 1.83, 5.91], [1.337, 0.661, 5.559], [2.569, 2.682, 7.098], [4.822, 4.804, 2.961], [4.47, 8.841, 5.159], [0.842, 4.033, 9.385], [0.117, 4.405, 1.744], [8.898, 3.35, 3.663], [6.723, 2.763, 1.29], [9.679, 2.543, 6.848], [4.436, 1.35, 3.125], [4.775, 4.325, 9.031]], "B": [[6.074, 9.401, 7.312], [6.039, 5.639, 5.806], [6.763, 9.809, 4.999], [8.396, 4.652, 5.997], [1.823, 6.714, 7.993], [5.399, 3.494, 4.833], [7.009, 1.207, 2.976], [9.483, 8.888, 9.281], [7.28, 5.829, 7.975], [2.859, 6.208, 9.584], [4.111, 1.166, 9.325], [5.206, 3.1, 7.215], [2.184, 6.909, 4.804], [7.858, 8.029, 1.889], [2.598, 5.508, 2.307], [3.481, 10.123, 7.21], [7.21, 2.55, 8.76], [7.567, 5.317, 2.04], [3.844, 7.595, 1.274]], "N": [[6.04, 5.822, 8.796], [3.283, 6.76, 8.145], [1.414, 5.783, 9.036], [5.843, 2.906, 8.484], [7.217, 0.754, 4.281], [4.628, 9.293, 6.964], [5.53, 4.915, 4.681], [8.682, 4.838, 2.66], [3.921, 3.92, 7.39], [10.027, 8.038, 10.119], [7.02, 10.121, 6.463], [5.884, 1.09, 2.0], [2.017, 2.344, 5.425], [6.217, 4.649, 1.624], [7.201, 5.324, 6.567], [8.525, 3.264, 5.469], [5.633, 2.662, 5.957]], "O": [[5.137, 6.596, 6.341], [3.648, 2.211, 10.069], [9.037, 9.666, 8.41], [9.61, 4.741, 0.075], [1.703, 0.171, 0.321], [7.64, 2.531, 10.031], [7.159, 9.0, 1.299], [9.246, 8.434, 5.547], [3.087, 7.911, 4.491], [3.509, 1.167, 7.97], [3.706, 5.199, 10.117], [4.958, 2.961, 3.627], [7.494, 6.651, 1.427], [5.078, 7.611, 0.535], [6.462, 8.483, 8.212], [1.194, 3.145, 0.654], [3.884, 8.904, 1.939], [9.573, 5.299, 6.072], [2.732, 7.429, 0.318], [4.835, 0.118, 9.721], [2.313, 9.866, 6.626], [1.079, 9.924, 4.136], [8.791, 8.137, 2.815], [2.522, 5.77, 5.426], [6.107, 8.701, 4.59], [1.371, 5.663, 1.87], [3.887, 0.059, 4.18], [1.32, 8.452, 2.356], [0.411, 3.223, 3.156], [8.089, 2.255, 7.703], [0.902, 3.04, 7.898], [0.98, 7.4, 7.228], [9.888, 0.877, 6.291], [0.858, 7.08, 4.496], [8.466, 6.304, 8.412], [7.853, 2.282, 2.616], [3.021, 4.373, 3.011], [3.748, 6.369, 2.253], [2.775, 1.714, 2.547]]}}, "structure_relaxed_by_dft": {"cubic_cell_side_angstrom": 10.176, "positions_angstrom": {"Al": [[2.201, 1.727, 0.835], [2.041, 2.941, 3.713], [6.057, 6.175, 0.407], [5.508, 9.558, 1.017], [9.783, 6.331, 9.529], [3.68, 5.585, 6.669], [10.038, 6.952, 6.007], [2.6, 9.289, 3.263], [0.049, 8.502, 3.671], [8.822, 9.693, 6.681], [5.057, 7.416, 8.058], [1.415, 8.68, 0.658], [7.258, 1.828, 5.903], [1.332, 0.663, 5.562], [2.571, 2.686, 7.1], [4.817, 4.789, 2.947], [4.476, 8.82, 5.157], [0.83, 4.032, 9.39], [0.104, 4.407, 1.75], [8.897, 3.335, 3.657], [6.722, 2.744, 1.292], [9.685, 2.558, 6.838], [4.433, 1.343, 3.124], [4.772, 4.308, 9.037]], "B": [[6.074, 9.41, 7.323], [6.042, 5.648, 5.784], [6.779, 9.794, 5.001], [8.394, 4.654, 5.986], [1.82, 6.713, 7.991], [5.404, 3.498, 4.823], [7.016, 1.185, 2.976], [9.465, 8.895, 9.297], [7.273, 5.833, 7.961], [2.858, 6.195, 9.577], [4.117, 1.177, 9.316], [5.214, 3.094, 7.209], [2.184, 6.898, 4.805], [7.863, 8.031, 1.88], [2.587, 5.509, 2.301], [3.479, 10.121, 7.207], [7.214, 2.546, 8.758], [7.56, 5.307, 2.04], [3.836, 7.596, 1.27]], "N": [[6.031, 5.813, 8.782], [3.289, 6.753, 8.145], [1.404, 5.78, 9.032], [5.844, 2.901, 8.483], [7.24, 0.737, 4.28], [4.624, 9.291, 6.965], [5.543, 4.92, 4.657], [8.669, 4.83, 2.666], [3.927, 3.921, 7.385], [10.01, 8.036, 10.131], [7.024, 10.126, 6.469], [5.885, 1.083, 2.003], [2.016, 2.346, 5.427], [6.213, 4.637, 1.61], [7.197, 5.33, 6.549], [8.526, 3.264, 5.46], [5.639, 2.667, 5.946]], "O": [[5.135, 6.606, 6.329], [3.642, 2.214, 10.071], [9.029, 9.671, 8.415], [9.593, 4.745, 0.081], [1.704, 0.167, 0.31], [7.644, 2.512, 10.032], [7.161, 8.998, 1.282], [9.236, 8.435, 5.553], [3.085, 7.908, 4.494], [3.516, 1.181, 7.96], [3.704, 5.185, 10.119], [4.944, 2.958, 3.623], [7.487, 6.648, 1.426], [5.072, 7.614, 0.53], [6.459, 8.482, 8.221], [1.189, 3.144, 0.659], [3.879, 8.906, 1.939], [9.574, 5.301, 6.083], [2.722, 7.428, 0.315], [4.844, 0.127, 9.707], [2.296, 9.872, 6.643], [1.079, 9.92, 4.138], [8.783, 8.142, 2.822], [2.527, 5.759, 5.426], [6.113, 8.683, 4.6], [1.358, 5.665, 1.87], [3.897, 0.051, 4.185], [1.324, 8.442, 2.358], [0.41, 3.218, 3.148], [8.097, 2.274, 7.696], [0.905, 3.044, 7.901], [0.977, 7.414, 7.237], [9.884, 0.888, 6.289], [0.853, 7.077, 4.503], [8.463, 6.31, 8.4], [7.853, 2.274, 2.618], [3.013, 4.367, 3.001], [3.74, 6.371, 2.249], [2.77, 1.704, 2.545]]}}, "notes_on_the_results": {"known_limit": "Over the 6 cells of amorphous Al₅₆B₄₄ oxynitride with 31% N, 6 of the 115 B atoms have only two neighbours. The learned potential's fast quench often leaves such atoms, so boron's coordination here, and the properties that depend on it, needn't be a real glass's."}, "run_times": ["melt and quench on the learned potential PET-MAD-S 1.6 (with VASP's single points, to correct its pressure), 6 runs (99 to 101 atoms): 5,731 to 6,904 s each on 4 vCPUs (AMD EPYC).", "r²SCAN+rVV10 relaxation in VASP, 6 runs (99 to 101 atoms): 229 to 369 s each on 16 vCPUs (AMD EPYC, Intel Xeon).", "r²SCAN response to a field in VASP, 4 runs (99 to 101 atoms): 457 to 1,002 s each on 16 vCPUs (AMD EPYC, Intel Xeon).", "r²SCAN+rVV10 force constants in VASP, 4 runs (99 to 101 atoms): 305 to 664 s each on 16 vCPUs (AMD EPYC).", "r²SCAN+rVV10 elastic constants in VASP, 5 runs (99 to 101 atoms): 532 to 1,646 s each on 16 vCPUs (AMD EPYC, Intel Xeon).", "HSE06 levels in VASP, 4 runs (99 to 101 atoms): 81 to 107 s each on 16 vCPUs (AMD EPYC, Intel Xeon).", "r²SCAN optical spectrum in VASP, 4 runs (99 to 101 atoms): 348 to 437 s each on 16 vCPUs (AMD EPYC, Intel Xeon).", "r²SCAN+rVV10 elastic constants in VASP, with no result: 955 s on 16 vCPUs (AMD EPYC)."]}